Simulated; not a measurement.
{"formula": "LiGaSe2", "space_group": "Pna2_1", "property": "the gap and the moments in a hybrid functional", "method": {"name": "a hybrid functional, starting from the crystal as relaxed in r²SCAN", "program": "dft", "settings": {"hybrid": "r2SCAN0"}, "run_in": "r²SCAN0", "as_run": ["The DFT code calculated the crystal as relaxed in r²SCAN, with no atom moved, in r²SCAN0, which has 25% exact exchange at every range, with the rest of exchange and correlation from r²SCAN."], "in_general": "Bands and any moments are made self-consistent in the hybrid from the ground state's magnetic order, with atoms held and without spin–orbit coupling. The less a crystal screens, the more exact exchange it needs. In our tests against 125 nonmagnetic solids' measured gaps, HSE06 was mostly nearer where PBE0 gave under 5 eV, which averaged 0.5 too wide. PBE0 was nearer above. Beyond 6.5 eV both fell short. The DFT code gives the levels and the moments, and our own scripts find the band edges among them."}, "notes": ["The DFT code calculated the crystal as relaxed in r²SCAN, with no atom moved, in r²SCAN0, which has 25% exact exchange at every range, with the rest of exchange and correlation from r²SCAN."], "structure": {"cell": {"a": 6.878, "b": 8.278, "c": 6.591}, "sites": [["Li", "4a", 0.0875, 0.1218, 0], ["Ga", "4a", 0.0729, 0.626, 0.0032], ["Se", "4a", 0.0662, 0.6184, 0.3704], ["Se", "4a", 0.0937, 0.1346, 0.3871]], "relaxed_in": "r²SCAN", "starting_structure": "a measured one from the Crystallography Open Database"}, "values": {"band_gap_by_r²SCAN0_in_eV": 4.16}, "notes_on_the_results": {"notes": ["Band gap (r²SCAN0): 4.16 eV, direct, at Γ. r²SCAN's own gap is 2.73 eV, and direct."]}, "run_times": {"this_calculation": ["r²SCAN0 single point with band energies (16 atoms, 36 k-points, bands at 5 k-points): 43 s on 16 vCPUs (AMD EPYC)."]}}